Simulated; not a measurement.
{"formula": "Ba2MgZn3Ga4", "space_group": "P-4m2", "property": "Bader charges", "method": {"name": "r²SCAN, with Bader's analysis of the density", "program": "our DFT code", "known_error": "In our tests on over 100 crystals, our DFT code's and VASP's mean charges of an element differed by 0.01 e in the median, and by about 0.3 e at most, in perchlorates, where our DFT code's match a calculation with all the electrons."}, "notes": ["Sites are numbered by element in the order of the structure's list, and are given only where an element's atoms differ by 0.05 e or more.", "A Bader charge is not an oxidation state: in a salt it's usually smaller, and in an alloy it also counts how the atoms share the space.", "Our own script averages the atoms' charges, and gives any maximum of the density on a bond between two like atoms of a non-metal or metalloid to those atoms.", "Electrons between the atoms, as in an electride, count as an atom's unless the density has a maximum there."], "structure": {"cell": {"a": 4.529, "c": 11.131}, "sites": [["Ba", "2g", 0, 0.5, 0.2568], ["Mg", "1a", 0, 0, 0], ["Zn", "1b", 0.5, 0.5, 0], ["Zn", "2g", 0, 0.5, 0.6256], ["Ga", "1c", 0.5, 0.5, 0.5], ["Ga", "1d", 0, 0, 0.5], ["Ga", "2g", 0, 0.5, 0.8638]], "relaxed_in": "r²SCAN", "starting_structure": "a calculated one from the Alexandria database"}, "values": {"mean_charges_e": {"Ba": 1.2, "Mg": 1.41, "Zn": -0.32, "Ga": -0.71}, "charges_of_unlike_sites_e": {"Zn1": -0.36, "Zn2": -0.3, "Ga1": -0.29, "Ga2": -0.28, "Ga3": -1.14}, "mean_basin_volumes_Å3": {"Ba": 26.7, "Mg": 8.1, "Zn": 20.8, "Ga": 26.1}}, "ground_state": {"method": "r²SCAN", "program": "our DFT code", "energy_above_hull_meV_per_atom": 51, "magnetic_order": "none"}, "run_times": {"this_property": ["Our DFT code, r²SCAN single point with Bader charges (10 atoms, 384 k-points): 41 s on 4 vCPUs (AMD EPYC)."]}}